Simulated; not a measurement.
{"formula": "La5Cu2Au5", "space_group": "C2/m", "property": "plasma frequency and Fermi velocity", "method": {"name": "r²SCAN", "program": "The DFT code and BoltzTraP2 26.3.1", "known_error": "In our tests on 28 metals, its plasma frequencies missed the measured ones by 13% in the median and were mostly too high, most of all in the magnets Fe and FeSn, at 1.7 and 2.6 times the measured."}, "notes": ["BoltzTraP2 interpolated the bands from 1453 irreducible k-points. The sums over the Fermi surface are at 300 K, without spin–orbit coupling. The plasma frequency is Drude's, unscreened. All electrons are taken to have one mean free path λ, which isn't calculated. Correlations that make electrons heavier are left out."], "values": {"plasma_frequency_eV": 2.98, "rms_fermi_velocity_1e5_m_per_s": 3.72, "resistivity_times_mean_free_path_1e-16_ohm_m2": 22.3, "lowest_plasma_frequency_eV": 2.33, "highest_plasma_frequency_eV": 3.73, "resistivity_times_mean_free_path_along_best_axis_1e-16_ohm_m2": 15.1, "resistivity_times_mean_free_path_along_worst_axis_1e-16_ohm_m2": 33.6}, "structure": {"cell": {"a": 16.369, "b": 4.217, "c": 11.754, "beta": 132.02}, "sites": [["La", "2a", 0, 0, 0], ["La", "4i", 0.1001, 0, 0.4087], ["La", "4i", 0.1978, 0, 0.8145], ["Cu", "4i", 0.3612, 0, 0.7423], ["Au", "2d", 0, 0.5, 0.5], ["Au", "4i", 0.2568, 0, 0.3309], ["Au", "4i", 0.4309, 0, 0.1433]], "relaxed_in": "r²SCAN", "starting_structure": "a calculated one from the Alexandria database"}, "ground_state": {"method": "r²SCAN", "program": "dft", "energy_above_hull_meV_per_atom": 42, "magnetic_order": "none"}, "notes_on_the_results": {"notes": ["The plasma frequency is 3.73 eV along b, 2.69 at 20° from c and 2.33 at 20° from the normal to the bc plane, with a root mean square of 2.98. On their own k-mesh, these sums have 0.62 states per eV and atom at the Fermi level.", "The resistivity times λ is 15.1 × 10⁻¹⁶ Ω m² along b, 25.8 at 19° from a and 33.6 at 19° from the normal to the ab plane, with a harmonic mean of 22.3."]}, "run_times": {"this_property": ["r²SCAN single point with band energies, 8 runs (12 atoms, 160 k-points): from 22 s (bands at 88 k-points) to 51 s (bands at 518 k-points) on 16 vCPUs (AMD EPYC), summing to 4.8 min.", "BoltzTraP2, band interpolation and Boltzmann transport, 4 runs (12 atoms, 8 bands): from 2 s (88 irreducible k-points) to 9 s (1,453 irreducible k-points) on 4 vCPUs (Intel Xeon), summing to 16 s.", "Together these used 78 vCPU-minutes."]}}